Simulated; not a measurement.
{"step": "SiBrCl* → SiCl* + Br*", "face": "ZrSi₂(021)", "about": "Part of a network of reactions for the thermal atomic layer deposition of ZrSi2 on itself. The slab was cut from the crystal at rev-vdW-DF2's lattice (a = 3.698, b = 14.789, c = 3.674 Å), and is 8.9 Å thick, with its lowest 56% of atoms held and Si outermost. In rev-vdW-DF2 it had the lowest surface energy, by only 2.8%, of 36 endings of 9 low-index faces that aren't polar, each in its smallest cell, at chemical potentials midway between those of the film's equilibria with its two neighbouring solids. In rev-vdW-DF2's tests of this slab with Cl, CO and an adatom, a finer k-mesh than the energies' moved an energy of adsorption by up to 0.02 eV (1.3%), a wider cell (where the site was the same) by 0.03 eV (2.3%), and more held layers by 0.10 eV (7.1%), where the percentages are of those energies' mean size. By rev-vdW-DF2's static energies this ending would take up more Si even at the film's Si-poor limit, so a lone fragment here binds to a face that would probably be partly covered.", "method": "Plane-wave PAW DFT in our DFT code. rev-vdW-DF2 made the structures and vibrations, from starts that learned potentials proposed, and r²SCAN+rVV10, optB88-vdW and RPBE are single points on those structures. optB88-vdW is close kin to rev-vdW-DF2, so their agreement shows little, and RPBE has no dispersion, so it binds large fragments too weakly. A star marks what is adsorbed. Each fragment is alone in its cell on a clean face, where a film that grows is crowded and rough. Energies are electronic, with no zero-point energy unless they say so. The slab is Zr18Si36, with its lowest 30 atoms held, in a cell of 0.92 nm² by 25 Å, with a dipole correction. Its k-mesh is 2×2 shifted for structures and 3×3 for energies, which are extrapolated from a Gaussian smearing of 0.2 eV. Each energy had a search for lower electronic states. rev-vdW-DF2's also tested for a magnet, and the other methods have spin only where it found one. Wavenumbers are with the slab held still, so by the reduced mass the stretch of a bond to one of its atoms is too low, by up to about half where that atom is much the lighter. Reactants and products are each at their lowest found, and apart, from runs that aren't among those timed here. Atoms count as bonded within 1.22 times the sum of their covalent radii plus 0.1 Å, and hollows of different stacking aren't told apart.", "search": "The learned potential PET-MAD began 18 scans and 40 guesses with the bonds half made, and refined the lowest, which it also tried at 24 other places. Another learned potential climbed from 32 copies of the lowest tops. DFT tried 4 of the lowest paths, and a lower one may exist. Moves between sites and conformers are taken to be faster than the step. One calculator jumped between all these structures, which is the likely cause of any warning on its trajectory's energy.", "known_errors": ["Against 15 barriers of small molecules on Ru, Rh, Ir and NiAl, derived from measurements (three are those of functionals that match molecular beams, one of them RPBE), the mean absolute error was 0.41 eV (46% of the mean size) in rev-vdW-DF2, 0.50 (55%) in r²SCAN+rVV10, 0.35 (39%) in optB88-vdW and 0.16 (18%) in RPBE. On average rev-vdW-DF2 put the 7 from the gas 0.56 eV (77%) too low, the 5 splittings on the surface 0.29 eV (31%) too low and the 3 recombinations 0.28 eV (22%) too high. In rev-vdW-DF2, 29 differences between them of over 0.2 eV (0.87 on average) were 58% off, and 86% had the right sign. So rev-vdW-DF2 missed our pass mark (0.2 eV and 25%, with differences under 50% off and 85% right in sign). RPBE met it. Trends between faces are barely tested. No measured case had a halogen, a precursor or a large ligand, or was on Mo or a silicide.", "A random 162 steps were searched again on PET-MAD alone, about three times as hard and from another seed. In rev-vdW-DF2 its top was over 0.1 eV lower (about 14% of a typical barrier) in 24, and that much higher in 11. Only 10 of the lower ones were converged saddles that lead to the products, and those were at most 0.5 eV lower.", "As a test of the program alone, VASP made r²SCAN+rVV10 single points on the same structures for 1099 steps of smaller fragments without spin. Its barriers differed from our DFT code's by a mean 0.004 eV (0.6% of their mean size), and by at most 0.03."], "outcome": "The top is a saddle that was converged on DFT's forces, with a negative curvature along its mode. DFT relaxations from its two sides gave the structures before and after it. Those could stop at 0.05 eV/Å, so either may be a shelf and no true minimum.", "top_above_the_reactants_eV": {"rev-vdW-DF2": 0.25, "r²SCAN+rVV10": 0.36, "optB88-vdW": 0.28, "RPBE": 0.4, "range": "0.15 eV, 47% of their mean size (0.11 eV without RPBE)"}, "reaction_energy_eV": {"rev-vdW-DF2": -0.95, "r²SCAN+rVV10": -0.99, "optB88-vdW": -0.85, "RPBE": -0.87, "range": "0.14 eV, 15% of their mean size (0.14 eV without RPBE)", "signs": "agree"}, "rates": {"about": "By transition-state theory, at kT/h over the highest in free energy of the top and the two sides, with no tunnelling, diffusion or count of equivalent paths. Where two fragments meet, a constant is per site, and is to be multiplied by both coverages. The adsorbate's atoms vibrate harmonically on a rigid slab, with imaginary modes and those under 50 cm⁻¹ raised to that, which understates the entropy of what is loosely bound.", "°C": [200, 300, 400], "forward": {"rev-vdW-DF2_zero_point_change_to_the_top_eV": -0.01, "rev-vdW-DF2_prefactor_over_the_top_at_300_°C_per_s": "2.7e+12", "log10_rate_constant_per_s": {"rev-vdW-DF2": [9.9, 10.4, 10.7], "r²SCAN+rVV10": [8.7, 9.4, 9.9], "optB88-vdW": [9.6, 10.1, 10.4], "RPBE": [8.3, 9.0, 9.5], "range": [1.6, 1.4, 1.2], "range_without_RPBE": [1.2, 1.0, 0.8]}}, "backward": {"rev-vdW-DF2_zero_point_change_to_the_top_eV": -0.01, "rev-vdW-DF2_prefactor_over_the_top_at_300_°C_per_s": "3.7e+12", "log10_rate_constant_per_s": {"rev-vdW-DF2": [-0.1, 2.1, 3.7], "r²SCAN+rVV10": [-1.7, 0.8, 2.6], "optB88-vdW": [0.6, 2.7, 4.2], "RPBE": [-0.9, 1.5, 3.1], "range": [2.3, 1.9, 1.6], "range_without_RPBE": [2.3, 1.9, 1.6]}}}, "in_rev-vdW-DF2": {"apart": {"SiBrCl*": "Si to 2 Si and 1 Zr", "Br*": "Br to 1 Si and 1 Zr", "SiCl*": "Si to 3 Si and 2 Zr"}, "along_the_path": {"before": {"eV_against_the_top_on_the_structures_mesh": -0.17, "parting_Si2–Br3_Å": 2.37, "bonded": "Si to 2 Si and 2 Zr; Br to 1 Zr"}, "top": {"eV_against_the_top_on_the_structures_mesh": 0.0, "parting_Si2–Br3_Å": 2.82, "bonded": "Si to 2 Si and 2 Zr; Br to 1 Si and 1 Zr"}, "after": {"eV_against_the_top_on_the_structures_mesh": -0.91, "parting_Si2–Br3_Å": 4.53, "bonded": "Si to 2 Si and 2 Zr; Br to 1 Si and 1 Zr"}}, "at_the_top": {"bonds_to_the_slab_Å": {"Si2–Si(s)": [2.3, 2.36], "Si2–Zr(s)": [2.79, 3.24], "Br3–Si(s)": [2.71], "Br3–Zr(s)": [2.93]}, "own_bonds_Å": {"Cl1–Si2": 2.08, "Si2–Br3": 2.82}, "bader_charge_e": -0.67, "bader_charges_e": {"Cl1": -0.72, "Si2": 0.55, "Br3": -0.5}, "work_function_eV": {"clean": 4.95, "with_it": 5.11}, "d_band_centre_of_the_bonded_atoms_when_clean_eV": 1.29, "largest_move_of_a_slab_atom_Å": 0.12, "wavenumbers_cm-1": "84i 60 63 77 86 129 168 303 526", "structure_Å": "Cl1 0.00 0.00 3.01; Si2 0.38 0.34 1.00; Br3 1.44 2.90 1.52; Zr(s) 1.98 2.06 -1.23; Zr(s) -0.12 -1.10 -1.34; Si(s) -0.85 1.60 -0.48; Si(s) 2.39 -0.53 0.12; Si(s) 1.36 4.79 -0.42"}}, "run_times": ["a search for a fragment's poses with the learned potential PET-MAD (57 atoms): 176 s on 16 vCPUs (Intel Xeon).", "a search for a step's saddles with the learned potential PET-MAD (57 atoms): 397 s on 16 vCPUs (Intel Xeon).", "rev-vdW-DF2 search for a saddle and its ends in our DFT code, with the learned potential PET-MAD choosing the steps, 2 runs (57 atoms): 260 to 314 s each on 16 vCPUs (AMD EPYC, Intel Xeon).", "rev-vdW-DF2 relaxation of a slab in our DFT code (54 atoms): 18 s on 16 vCPUs (AMD EPYC).", "rev-vdW-DF2 single point on a slab in our DFT code, with a search for lower electronic states, 3 runs (54 to 57 atoms): 11 to 102 s each on 16 vCPUs (AMD EPYC).", "r²SCAN+rVV10 single point on a slab in our DFT code, with a search for lower electronic states, 2 runs (54 to 57 atoms): 73 to 105 s each on 16 vCPUs (AMD EPYC, Intel Xeon).", "optB88-vdW single point on a slab in our DFT code, with a search for lower electronic states, 2 runs (54 to 57 atoms): 37 to 50 s each on 16 vCPUs (Intel Xeon).", "RPBE single point on a slab in our DFT code, with a search for lower electronic states, 2 runs (54 to 57 atoms): 16 to 57 s each on 16 vCPUs (AMD EPYC, Intel Xeon).", "searches for saddles and their ends with a learned potential, and not DFT (57 atoms): 13 s on one shared H100.", "rev-vdW-DF2 force constants of an adsorbate by finite differences in our DFT code (57 atoms): 97 s on 16 vCPUs (AMD EPYC)."]}